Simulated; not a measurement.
{"formula": "Pd4Ag3Zn", "space_group": "I4/mmm", "property": "electric field gradients and quadrupole couplings", "method": {"name": "r²SCAN", "program": "our DFT code", "known_error": "In our tests on 74 crystals, 83 quadrupole couplings of various elements lay typically 10% from the measured ones, and within 25% four times in five, though small ones can be far off."}, "notes": ["The gradients are for atoms at rest. Vzz is the tensor's principal value of largest size. A coupling is the size of eQVzz/h, for the isotope's tabulated quadrupole moment Q (Stone, IAEA, INDC(NDS)-0833, 2021). A site's number counts its element's sites in the structure's order.", "The gradient at Pd is what is left of large parts that cancel. In our repeats of gradients over 0.3 × 10²¹ V/m² that passed our other checks, our DFT code's and VASP's sizes differed by over a quarter at 3 of 36 sites of Pd and 12 of 55 of Pt."], "caution": "Some of these results are doubtful; see the notes after them.", "values": {"sites": {"Pd": {"Vzz_1e21_V_per_m2": -1.98, "asymmetry": 0.84, "isotope": "105Pd", "quadrupole_coupling_size_MHz": 31.6, "highest_NQR_line_MHz": 8.58}, "Ag1": {"Vzz_1e21_V_per_m2": -0.06, "asymmetry": 0.0}, "Ag2": {"Vzz_1e21_V_per_m2": 0.07, "asymmetry": 0.0}, "Zn": {"Vzz_1e21_V_per_m2": 0.29, "asymmetry": 0.0, "Vzz_axis": "along c", "isotope": "67Zn", "quadrupole_coupling_size_MHz": 0.865, "highest_NQR_line_MHz": 0.26}}}, "structure": {"cell": {"a": 4.401, "c": 12.884}, "sites": [["Pd", "8g", 0, 0.5, 0.1183], ["Ag", "2a", 0, 0, 0], ["Ag", "4e", 0, 0, 0.2498], ["Zn", "2b", 0, 0, 0.5]], "relaxed_in": "r²SCAN", "starting_structure": "a calculated one from the Alexandria database"}, "ground_state": {"method": "r²SCAN", "program": "our DFT code", "energy_above_hull_meV_per_atom": 35, "magnetic_order": "none"}, "notes_on_the_results": {"notes": ["At Pd, Ag1 and Ag2, a coarser mesh of k-points may change the gradient by up to a quarter, or by 0.04 × 10²¹ V/m² where it is small.", "Where the asymmetry is near 1, Vzz's sign and axis say little.", "The remaining notes are on the crystal's structure and ground state.", "The crystal's relaxation moved far from the starting structure."]}, "run_times": {"this_property": ["Our DFT code, r²SCAN single point with electric field gradients (8 atoms, 3,200 k-points): 15 s on 16 vCPUs (AMD EPYC).", "Our DFT code, r²SCAN single point with electric field gradients (8 atoms, 1,600 k-points): 26 s on 4 vCPUs (AMD EPYC).", "Together these used 5.7 vCPU-minutes."]}}